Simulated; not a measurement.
{"material": "amorphous Al₀.₇Ti₀.₃O₁N₀.₄₃ on GaN", "family": "amorphous insulators on GaN and silicon carbide", "design": {"channel": "GaN", "host": "Al", "guest": "Ti", "share": 0.3, "nitrogen": 0.3}, "what": "one periodic stack of amorphous Al₀.₇Ti₀.₃O₁N₀.₄₃ and GaN(0001), with two interfaces", "formula": "Al37Ga120Ti16H18N145O59", "method": "Quenched from the melt with the learned potential PET-MAD, and partly relaxed in r²SCAN with the channel's inner planes held. The barriers use this stack's line-up, HSE06 edges for the channel, and dielectric-dependent PBE0 edges for the vibrating glass. The channel is two mirrored halves, whose backs are capped with hydrogen and face each other across a gap.", "check_against_measurements": {"summary": "Barriers for holes were compared with 18 photoemission values from three groups, mostly of simple oxides on GaN. A change of insulator within one group's values was 0.63 eV off, against 1.03 eV for predicting no change, but among the metal oxides alone it was hardly better than predicting no change. Barriers for electrons failed the same check (1.6 eV off, no better than no change), and oxynitrides, the interface's own dipole and the other properties are unchecked.", "properties": {"barrier for holes": {"bar": "missed, with an error in a change of 0.63 eV, where 0.5 was allowed and predicting no change gives 1.03", "least_change_taken_as_resolved": "0.65 eV"}}, "failed": {"barrier for electrons": "an error in a change of 1.63 eV, against a bar of 0.50 and 1.60 for predicting no change"}}, "known_limit": "Against 12 measured cases on GaN and SiC, ten of this method's conduction edges were within about 0.8 eV, as often high as low. MgO's was about 3 eV too low, and that of an oxide of Al and Ti 1.5 eV too high. So a change in the barrier for electrons between insulators was no better than predicting none.", "caveats": ["By our own rule, a cell is partly crystallised if its cations' strongest Bragg peak is over half a perfect crystal's. Glassy ones have 0.15 to 0.4 of it, and some lie between.", "The hybrid's gaps of these glasses can miss those of real films by about 2 eV either way. Silica's is 9.9 eV against a measured 8.9 (Afanas'ev and Stesmans, 2000), and MgO's barriers on GaN are 2.3 eV for holes and 0.1 for electrons, against a measured 1.2 and 2.8 (Supardan and colleagues, 2019)."], "why_null": "On GaN, this method put the conduction edge about 3 eV too low for MgO, and 1.5 eV too high for an oxide of Al and Ti, so it gives no barrier for electrons for insulators like those.", "against_photoemission": "This very pair wasn't compared. In the check's Al₀.₆₄Ti₀.₃₆O₁.₆₈ on GaN, the insulator's conduction edge over the channel's valence edge is 1.55 eV above one group's measured value, and the barrier for holes is 0.66 eV above one group's measured value. Nitrogen moves the valence edge, and this design may miss by another amount.", "quench_ps": 13.8, "partly_crystallised": false, "strongest_bragg_peak_of_the_cations": 0.232, "barriers_ev": {"electrons": null, "holes": 0.063}, "r2scan_gap_at_one_k_point_ev": 1.376, "largest_force_left_ev_angstrom": 0.132, "structure_from_learned_potential": {"lattice_angstrom": [[9.567, 5.524, 0.0], [-9.567, 5.524, 0.0], [0.0, 0.0, 46.121]], "sites_fractional": [["Ga", 0.0035, 0.5062, 0.6103], ["Ga", 0.1723, 0.8398, 0.6076], ["Ga", 0.005, 0.0064, 0.6099], ["Ga", 0.17, 0.3368, 0.6084], ["Ga", 0.3384, 0.6736, 0.6084], ["Ga", 0.3374, 0.1692, 0.6088], ["Ga", 0.5076, 0.5089, 0.6096], ["Ga", 0.6691, 0.8365, 0.6061], ["Ga", 0.5048, 0.0046, 0.6073], ["Ga", 0.6667, 0.3345, 0.6056], ["Ga", 0.8332, 0.6648, 0.6099], ["Ga", 0.8395, 0.1708, 0.6081], ["N", 0.1688, 0.6701, 0.5951], ["N", 0.3371, 0.0022, 0.5931], ["N", 0.1696, 0.1705, 0.5948], ["N", 0.337, 0.5043, 0.5953], ["N", 0.5026, 0.8361, 0.5932], ["N", 0.4998, 0.3387, 0.594], ["N", 0.6716, 0.6709, 0.5936], ["N", 0.8387, 0.0029, 0.5946], ["N", 0.6737, 0.1709, 0.5935], ["N", 0.8377, 0.5014, 0.5947], ["N", 0.001, 0.8363, 0.5962], ["N", 0.0055, 0.3417, 0.5953], ["Ga", 0.1668, 0.6668, 0.5524], ["Ga", 0.3338, 0.0003, 0.5516], ["Ga", 0.1671, 0.167, 0.5524], ["Ga", 0.3343, 0.5005, 0.5526], ["Ga", 0.5, 0.8335, 0.5515], ["Ga", 0.4991, 0.3341, 0.552], ["Ga", 0.6671, 0.6664, 0.5519], ["Ga", 0.8346, 0.0004, 0.5521], ["Ga", 0.6677, 0.1669, 0.5516], ["Ga", 0.8346, 0.5007, 0.5522], ["Ga", 0.9996, 0.8338, 0.5529], ["Ga", 0.0009, 0.3351, 0.5525], ["N", 0.0, 0.5, 0.5382], ["N", 0.1667, 0.8333, 0.5382], ["N", 0.0, 0.0, 0.5382], ["N", 0.1667, 0.3333, 0.5382], ["N", 0.3333, 0.6667, 0.5382], ["N", 0.3333, 0.1667, 0.5382], ["N", 0.5, 0.5, 0.5382], ["N", 0.6667, 0.8333, 0.5382], ["N", 0.5, 0.0, 0.5382], ["N", 0.6667, 0.3333, 0.5382], ["N", 0.8333, 0.6667, 0.5382], ["N", 0.8333, 0.1667, 0.5382], ["Ga", 0.0, 0.5, 0.4957], ["Ga", 0.1667, 0.8333, 0.4957], ["Ga", 0.0, 0.0, 0.4957], ["Ga", 0.1667, 0.3333, 0.4957], ["Ga", 0.3333, 0.6667, 0.4957], ["Ga", 0.3333, 0.1667, 0.4957], ["Ga", 0.5, 0.5, 0.4957], ["Ga", 0.6667, 0.8333, 0.4957], ["Ga", 0.5, 0.0, 0.4957], ["Ga", 0.6667, 0.3333, 0.4957], ["Ga", 0.8333, 0.6667, 0.4957], ["Ga", 0.8333, 0.1667, 0.4957], ["N", 0.1667, 0.6667, 0.4818], ["N", 0.3333, 1.0, 0.4818], ["N", 0.1667, 0.1667, 0.4818], ["N", 0.3333, 0.5, 0.4818], ["N", 0.5, 0.8333, 0.4818], ["N", 0.5, 0.3333, 0.4818], ["N", 0.6667, 0.6667, 0.4818], ["N", 0.8333, 1.0, 0.4818], ["N", 0.6667, 0.1667, 0.4818], ["N", 0.8333, 0.5, 0.4818], ["N", 0.0, 0.8333, 0.4818], ["N", 1.0, 0.3333, 0.4818], ["Ga", 0.1667, 0.6667, 0.4394], ["Ga", 0.3333, 1.0, 0.4394], ["Ga", 0.1667, 0.1667, 0.4394], ["Ga", 0.3333, 0.5, 0.4394], ["Ga", 0.5, 0.8333, 0.4394], ["Ga", 0.5, 0.3333, 0.4394], ["Ga", 0.6667, 0.6667, 0.4394], ["Ga", 0.8333, 1.0, 0.4394], ["Ga", 0.6667, 0.1667, 0.4394], ["Ga", 0.8333, 0.5, 0.4394], ["Ga", 0.0, 0.8333, 0.4394], ["Ga", 1.0, 0.3333, 0.4394], ["N", 0.0, 0.5, 0.4255], ["N", 0.1667, 0.8333, 0.4255], ["N", 0.0, 0.0, 0.4255], ["N", 0.1667, 0.3333, 0.4255], ["N", 0.3333, 0.6667, 0.4255], ["N", 0.3333, 0.1667, 0.4255], ["N", 0.5, 0.5, 0.4255], ["N", 0.6667, 0.8333, 0.4255], ["N", 0.5, 0.0, 0.4255], ["N", 0.6667, 0.3333, 0.4255], ["N", 0.8333, 0.6667, 0.4255], ["N", 0.8333, 0.1667, 0.4255], ["Ga", 0.0, 0.5, 0.3831], ["Ga", 0.1667, 0.8333, 0.3831], ["Ga", 0.0, 0.0, 0.3831], ["Ga", 0.1667, 0.3333, 0.3831], ["Ga", 0.3333, 0.6667, 0.3831], ["Ga", 0.3333, 0.1667, 0.3831], ["Ga", 0.5, 0.5, 0.3831], ["Ga", 0.6667, 0.8333, 0.3831], ["Ga", 0.5, 0.0, 0.3831], ["Ga", 0.6667, 0.3333, 0.3831], ["Ga", 0.8333, 0.6667, 0.3831], ["Ga", 0.8333, 0.1667, 0.3831], ["N", 0.1667, 0.6667, 0.3692], ["N", 0.3333, 1.0, 0.3692], ["N", 0.1667, 0.1667, 0.3692], ["N", 0.3333, 0.5, 0.3692], ["N", 0.5, 0.8333, 0.3692], ["N", 0.5, 0.3333, 0.3692], ["N", 0.6667, 0.6667, 0.3692], ["N", 0.8333, 1.0, 0.3692], ["N", 0.6667, 0.1667, 0.3692], ["N", 0.8333, 0.5, 0.3692], ["N", 0.0, 0.8333, 0.3692], ["N", 1.0, 0.3333, 0.3692], ["H", 0.3333, 1.0, 0.3471], ["H", 0.1667, 0.1667, 0.3471], ["H", 0.3333, 0.5, 0.3471], ["H", 0.5, 0.8333, 0.3471], ["H", 0.6667, 0.6667, 0.3471], ["H", 0.6667, 0.1667, 0.3471], ["H", 0.8333, 0.5, 0.3471], ["H", 0.0, 0.8333, 0.3471], ["H", 1.0, 0.3333, 0.3471], ["Ga", 0.0075, 0.5052, 0.0025], ["Ga", 0.1677, 0.8317, 0.0014], ["Ga", 0.9998, 0.9955, 0.0004], ["Ga", 0.1627, 0.3305, 0.9999], ["Ga", 0.3361, 0.6718, 0.9969], ["Ga", 0.3312, 0.1611, 0.9993], ["Ga", 0.5002, 0.4993, 0.0068], ["Ga", 0.665, 0.8355, 0.0001], ["Ga", 0.5055, 0.0011, 0.9969], ["Ga", 0.6736, 0.3322, 0.9937], ["Ga", 0.834, 0.6663, 0.0034], ["Ga", 0.8341, 0.1652, 0.0025], ["N", 0.1744, 0.6696, 0.0151], ["N", 0.3387, 0.0004, 0.0132], ["N", 0.1672, 0.1666, 0.0137], ["N", 0.3318, 0.4993, 0.0126], ["N", 0.4996, 0.8336, 0.0135], ["N", 0.5035, 0.3314, 0.0107], ["N", 0.6654, 0.6673, 0.0149], ["N", 0.8332, 0.997, 0.0149], ["N", 0.6675, 0.1703, 0.0131], ["N", 0.8321, 0.4966, 0.0136], ["N", 0.0009, 0.8317, 0.0156], ["N", 0.0015, 0.335, 0.0148], ["Ga", 0.1684, 0.6676, 0.0568], ["Ga", 0.335, 0.9998, 0.0557], ["Ga", 0.1667, 0.1666, 0.0561], ["Ga", 0.3312, 0.5006, 0.0564], ["Ga", 0.4995, 0.8338, 0.0557], ["Ga", 0.5012, 0.3309, 0.0559], ["Ga", 0.6678, 0.6687, 0.0576], ["Ga", 0.8334, 0.9993, 0.0568], ["Ga", 0.6659, 0.1671, 0.0555], ["Ga", 0.8322, 0.4979, 0.0561], ["Ga", 0.001, 0.8339, 0.0572], ["Ga", 0.0001, 0.3335, 0.0569], ["N", 0.0, 0.5, 0.0702], ["N", 0.1667, 0.8333, 0.0702], ["N", 0.0, 0.0, 0.0702], ["N", 0.1667, 0.3333, 0.0702], ["N", 0.3333, 0.6667, 0.0702], ["N", 0.3333, 0.1667, 0.0702], ["N", 0.5, 0.5, 0.0702], ["N", 0.6667, 0.8333, 0.0702], ["N", 0.5, 0.0, 0.0702], ["N", 0.6667, 0.3333, 0.0702], ["N", 0.8333, 0.6667, 0.0702], ["N", 0.8333, 0.1667, 0.0702], ["Ga", 0.0, 0.5, 0.1126], ["Ga", 0.1667, 0.8333, 0.1126], ["Ga", 0.0, 0.0, 0.1126], ["Ga", 0.1667, 0.3333, 0.1126], ["Ga", 0.3333, 0.6667, 0.1126], ["Ga", 0.3333, 0.1667, 0.1126], ["Ga", 0.5, 0.5, 0.1126], ["Ga", 0.6667, 0.8333, 0.1126], ["Ga", 0.5, 0.0, 0.1126], ["Ga", 0.6667, 0.3333, 0.1126], ["Ga", 0.8333, 0.6667, 0.1126], ["Ga", 0.8333, 0.1667, 0.1126], ["N", 0.1667, 0.6667, 0.1265], ["N", 0.3333, 1.0, 0.1265], ["N", 0.1667, 0.1667, 0.1265], ["N", 0.3333, 0.5, 0.1265], ["N", 0.5, 0.8333, 0.1265], ["N", 0.5, 0.3333, 0.1265], ["N", 0.6667, 0.6667, 0.1265], ["N", 0.8333, 1.0, 0.1265], ["N", 0.6667, 0.1667, 0.1265], ["N", 0.8333, 0.5, 0.1265], ["N", 0.0, 0.8333, 0.1265], ["N", 1.0, 0.3333, 0.1265], ["Ga", 0.1667, 0.6667, 0.1689], ["Ga", 0.3333, 1.0, 0.1689], ["Ga", 0.1667, 0.1667, 0.1689], ["Ga", 0.3333, 0.5, 0.1689], ["Ga", 0.5, 0.8333, 0.1689], ["Ga", 0.5, 0.3333, 0.1689], ["Ga", 0.6667, 0.6667, 0.1689], ["Ga", 0.8333, 1.0, 0.1689], ["Ga", 0.6667, 0.1667, 0.1689], ["Ga", 0.8333, 0.5, 0.1689], ["Ga", 0.0, 0.8333, 0.1689], ["Ga", 1.0, 0.3333, 0.1689], ["N", 0.0, 0.5, 0.1828], ["N", 0.1667, 0.8333, 0.1828], ["N", 0.0, 0.0, 0.1828], ["N", 0.1667, 0.3333, 0.1828], ["N", 0.3333, 0.6667, 0.1828], ["N", 0.3333, 0.1667, 0.1828], ["N", 0.5, 0.5, 0.1828], ["N", 0.6667, 0.8333, 0.1828], ["N", 0.5, 0.0, 0.1828], ["N", 0.6667, 0.3333, 0.1828], ["N", 0.8333, 0.6667, 0.1828], ["N", 0.8333, 0.1667, 0.1828], ["Ga", 0.0, 0.5, 0.2253], ["Ga", 0.1667, 0.8333, 0.2253], ["Ga", 0.0, 0.0, 0.2253], ["Ga", 0.1667, 0.3333, 0.2253], ["Ga", 0.3333, 0.6667, 0.2253], ["Ga", 0.3333, 0.1667, 0.2253], ["Ga", 0.5, 0.5, 0.2253], ["Ga", 0.6667, 0.8333, 0.2253], ["Ga", 0.5, 0.0, 0.2253], ["Ga", 0.6667, 0.3333, 0.2253], ["Ga", 0.8333, 0.6667, 0.2253], ["Ga", 0.8333, 0.1667, 0.2253], ["N", 0.1667, 0.6667, 0.2391], ["N", 0.3333, 1.0, 0.2391], ["N", 0.1667, 0.1667, 0.2391], ["N", 0.3333, 0.5, 0.2391], ["N", 0.5, 0.8333, 0.2391], ["N", 0.5, 0.3333, 0.2391], ["N", 0.6667, 0.6667, 0.2391], ["N", 0.8333, 1.0, 0.2391], ["N", 0.6667, 0.1667, 0.2391], ["N", 0.8333, 0.5, 0.2391], ["N", 0.0, 0.8333, 0.2391], ["N", 1.0, 0.3333, 0.2391], ["H", 0.3333, 1.0, 0.2612], ["H", 0.1667, 0.1667, 0.2612], ["H", 0.3333, 0.5, 0.2612], ["H", 0.5, 0.8333, 0.2612], ["H", 0.6667, 0.6667, 0.2612], ["H", 0.6667, 0.1667, 0.2612], ["H", 0.8333, 0.5, 0.2612], ["H", 0.0, 0.8333, 0.2612], ["H", 1.0, 0.3333, 0.2612], ["Al", 0.1534, 0.9785, 0.941], ["Al", 0.3418, 0.5129, 0.6604], ["O", 0.2908, 0.5477, 0.8445], ["O", 0.0313, 0.1342, 0.7612], ["O", 0.5852, 0.237, 0.7424], ["Ti", 0.0771, 0.1633, 0.8829], ["Al", 0.3221, 0.6144, 0.8092], ["Al", 0.871, 0.6923, 0.8953], ["O", 0.9914, 0.4538, 0.8474], ["Al", 0.9994, 0.1499, 0.945], ["Al", 0.2575, 0.8538, 0.8806], ["N", 0.7057, 0.623, 0.7714], ["Al", 0.0678, 0.8531, 0.7867], ["Al", 0.3533, 0.35, 0.7093], ["N", 0.2765, 0.1354, 0.7558], ["O", 0.1976, 0.8143, 0.7647], ["N", 0.6962, 0.5268, 0.8951], ["O", 0.8861, 0.1729, 0.6466], ["O", 0.0136, 0.6875, 0.6993], ["Ti", 0.2951, 0.3605, 0.8432], ["N", 0.8594, 0.2308, 0.792], ["O", 0.1362, 0.949, 0.702], ["Al", 0.7541, 0.2807, 0.7677], ["Al", 0.0541, 0.1888, 0.6706], ["Al", 0.9482, 0.7953, 0.7131], ["O", 0.6775, 0.2006, 0.6918], ["O", 0.7428, 0.1434, 0.7434], ["N", 0.5157, 0.5342, 0.6517], ["Al", 0.3236, 0.2542, 0.931], ["N", 0.5348, 0.0122, 0.6475], ["Ti", 0.4576, 0.215, 0.7818], ["Al", 0.988, 0.6199, 0.8412], ["N", 0.1225, 0.2654, 0.8174], ["Ti", 0.012, 0.3491, 0.8144], ["Ti", 0.2764, 0.8918, 0.7204], ["N", 0.16, 0.9969, 0.8121], ["O", 0.8199, 0.6623, 0.9628], ["O", 0.3979, 0.8475, 0.9016], ["O", 0.1911, 0.5816, 0.7402], ["Al", 0.4743, 0.9657, 0.8283], ["O", 0.3043, 0.1381, 0.9594], ["Al", 0.603, 0.3766, 0.7212], ["N", 0.5564, 0.0111, 0.9573], ["O", 0.7129, 0.7374, 0.8527], ["N", 0.7784, 0.7773, 0.7018], ["N", 0.6133, 0.933, 0.6982], ["Al", 0.3397, 0.6374, 0.7203], ["Al", 0.8927, 0.5737, 0.6742], ["O", 0.8975, 0.8542, 0.8042], ["O", 0.0214, 0.5488, 0.9636], ["Ti", 0.4994, 0.1469, 0.665], ["O", 0.8556, 0.1592, 0.9629], ["Al", 0.6437, 0.3482, 0.9141], ["O", 0.8797, 0.4703, 0.7614], ["Ti", 0.1764, 0.159, 0.7944], ["O", 0.5243, 0.6694, 0.9117], ["Al", 0.8245, 0.8141, 0.7698], ["O", 0.9994, 0.6738, 0.8011], ["O", 0.67, 0.8158, 0.9599], ["Ti", 0.6568, 0.554, 0.8549], ["O", 0.1772, 0.8819, 0.9108], ["O", 0.4737, 0.31, 0.9118], ["O", 0.0187, 0.5475, 0.6526], ["O", 0.7373, 0.4775, 0.6962], ["O", 0.44, 0.9303, 0.7431], ["Al", 0.6167, 0.4501, 0.6646], ["O", 0.5082, 0.6933, 0.7358], ["O", 0.3948, 0.8035, 0.8071], ["O", 0.1839, 0.2108, 0.7014], ["O", 0.787, 0.5287, 0.8315], ["Al", 0.1545, 0.5222, 0.8699], ["O", 0.9245, 0.998, 0.8627], ["N", 0.381, 0.0027, 0.8582], ["O", 0.292, 0.7557, 0.6989], ["Al", 0.1853, 0.6968, 0.6652], ["O", 0.3513, 0.4249, 0.9274], ["Ti", 0.5434, 0.0174, 0.8834], ["O", 0.9563, 0.7514, 0.8606], ["Ti", 0.7876, 0.5349, 0.7903], ["O", 0.0451, 0.0352, 0.6513], ["Al", 0.3723, 0.898, 0.7781], ["O", 0.6608, 0.9624, 0.9082], ["Al", 0.826, 0.8189, 0.9488], ["Al", 0.8563, 0.1068, 0.7641], ["Al", 0.5243, 0.5741, 0.7617], ["Al", 0.3063, 0.0986, 0.8374], ["O", 0.1627, 0.1269, 0.9172], ["Al", 0.8882, 0.8497, 0.8416], ["Al", 0.1766, 0.9954, 0.6641], ["O", 0.6561, 0.3459, 0.7898], ["O", 0.6155, 0.9961, 0.8506], ["Ti", 0.1212, 0.0758, 0.7349], ["N", 0.458, 0.0624, 0.7977], ["O", 0.8388, 0.8247, 0.9106], ["O", 0.6342, 0.3208, 0.6453], ["O", 0.6588, 0.8319, 0.6471], ["N", 0.7165, 0.3505, 0.9518], ["N", 0.7964, 0.6285, 0.6497], ["N", 0.3383, 0.6653, 0.9559], ["Al", 0.7067, 0.7182, 0.6652], ["O", 0.1589, 0.8384, 0.9619], ["O", 0.4805, 0.4236, 0.739], ["Al", 0.8135, 0.9621, 0.8941], ["O", 0.6454, 0.194, 0.9017], ["Ti", 0.0789, 0.5905, 0.7676], ["O", 0.3313, 0.4972, 0.699], ["O", 0.757, 0.9182, 0.7563], ["N", 0.1375, 0.5247, 0.7956], ["O", 0.1584, 0.6941, 0.8621], ["Al", 0.5002, 0.4949, 0.902], ["Al", 0.8644, 0.5328, 0.9489], ["N", 0.3406, 0.6796, 0.6507], ["N", 0.9909, 0.8669, 0.7503], ["Ti", 0.7057, 0.1292, 0.9377], ["Ti", 0.5016, 0.7902, 0.932], ["O", 0.1698, 0.5499, 0.9098], ["N", 0.3389, 0.1288, 0.6482], ["O", 0.2413, 0.1781, 0.8622], ["O", 0.4824, 0.3227, 0.6911], ["N", 0.9913, 0.9814, 0.9594], ["O", 0.1853, 0.3489, 0.65], ["O", 0.1703, 0.838, 0.6494], ["O", 0.921, 0.1373, 0.6977], ["O", 0.4078, 0.0379, 0.701], ["Ti", 0.7624, 0.1042, 0.6795], ["Al", 0.6736, 0.8391, 0.7217], ["Ti", 0.1341, 0.6928, 0.9324], ["Al", 0.5831, 0.0783, 0.7225], ["N", 0.3703, 0.2626, 0.8114], ["Al", 0.241, 0.49, 0.9375], ["O", 0.1365, 0.3237, 0.9589], ["O", 0.419, 0.5598, 0.7901], ["N", 0.4693, 0.4626, 0.862], ["Al", 0.5148, 0.8509, 0.6632], ["N", 0.9637, 0.6288, 0.9171], ["N", 0.9337, 0.1362, 0.9088], ["O", 0.1531, 0.3476, 0.8751]]}, "structure_after_r2scan": {"lattice_angstrom": [[9.567, 5.524, 0.0], [-9.567, 5.524, 0.0], [0.0, 0.0, 46.121]], "sites_fractional": [["Ga", 0.9989, 0.5039, 0.6107], ["Ga", 0.1693, 0.8389, 0.6079], ["Ga", 0.0018, 0.0042, 0.6098], ["Ga", 0.1665, 0.334, 0.6084], ["Ga", 0.3358, 0.6713, 0.6078], ["Ga", 0.3335, 0.1662, 0.609], ["Ga", 0.5045, 0.5069, 0.6099], ["Ga", 0.6668, 0.8348, 0.6063], ["Ga", 0.5025, 0.0026, 0.6072], ["Ga", 0.6628, 0.3317, 0.6063], ["Ga", 0.8295, 0.6623, 0.6107], ["Ga", 0.8366, 0.1689, 0.6086], ["N", 0.1651, 0.6684, 0.5954], ["N", 0.3346, 0.0002, 0.5931], ["N", 0.1665, 0.1684, 0.5947], ["N", 0.334, 0.5017, 0.5951], ["N", 0.5008, 0.8346, 0.5931], ["N", 0.4969, 0.3365, 0.5942], ["N", 0.6692, 0.6692, 0.5939], ["N", 0.8362, 0.0018, 0.5947], ["N", 0.6718, 0.1696, 0.5938], ["N", 0.8339, 0.4991, 0.5951], ["N", 0.9981, 0.8342, 0.5963], ["N", 0.0023, 0.3399, 0.5956], ["Ga", 0.1661, 0.6667, 0.5525], ["Ga", 0.3335, 0.0001, 0.5517], ["Ga", 0.1669, 0.1668, 0.5524], ["Ga", 0.334, 0.5, 0.5525], ["Ga", 0.4999, 0.8335, 0.5514], ["Ga", 0.4987, 0.3338, 0.5522], ["Ga", 0.667, 0.6663, 0.5521], ["Ga", 0.8343, 0.0003, 0.5522], ["Ga", 0.6676, 0.167, 0.5518], ["Ga", 0.834, 0.5003, 0.5525], ["Ga", 0.999, 0.8334, 0.553], ["Ga", 0.0004, 0.3349, 0.5527], ["N", 0.0, 0.5, 0.5382], ["N", 0.1667, 0.8333, 0.5382], ["N", 0.0, 0.0, 0.5382], ["N", 0.1667, 0.3333, 0.5382], ["N", 0.3333, 0.6667, 0.5382], ["N", 0.3333, 0.1667, 0.5382], ["N", 0.5, 0.5, 0.5382], ["N", 0.6667, 0.8333, 0.5382], ["N", 0.5, 0.0, 0.5382], ["N", 0.6667, 0.3333, 0.5382], ["N", 0.8333, 0.6667, 0.5382], ["N", 0.8333, 0.1667, 0.5382], ["Ga", 0.0, 0.5, 0.4957], ["Ga", 0.1667, 0.8333, 0.4957], ["Ga", 0.0, 0.0, 0.4957], ["Ga", 0.1667, 0.3333, 0.4957], ["Ga", 0.3333, 0.6667, 0.4957], ["Ga", 0.3333, 0.1667, 0.4957], ["Ga", 0.5, 0.5, 0.4957], ["Ga", 0.6667, 0.8333, 0.4957], ["Ga", 0.5, 0.0, 0.4957], ["Ga", 0.6667, 0.3333, 0.4957], ["Ga", 0.8333, 0.6667, 0.4957], ["Ga", 0.8333, 0.1667, 0.4957], ["N", 0.1667, 0.6667, 0.4818], ["N", 0.3333, 1.0, 0.4818], ["N", 0.1667, 0.1667, 0.4818], ["N", 0.3333, 0.5, 0.4818], ["N", 0.5, 0.8333, 0.4818], ["N", 0.5, 0.3333, 0.4818], ["N", 0.6667, 0.6667, 0.4818], ["N", 0.8333, 1.0, 0.4818], ["N", 0.6667, 0.1667, 0.4818], ["N", 0.8333, 0.5, 0.4818], ["N", 0.0, 0.8333, 0.4818], ["N", 1.0, 0.3333, 0.4818], ["Ga", 0.1667, 0.6667, 0.4394], ["Ga", 0.3333, 1.0, 0.4394], ["Ga", 0.1667, 0.1667, 0.4394], ["Ga", 0.3333, 0.5, 0.4394], ["Ga", 0.5, 0.8333, 0.4394], ["Ga", 0.5, 0.3333, 0.4394], ["Ga", 0.6667, 0.6667, 0.4394], ["Ga", 0.8333, 1.0, 0.4394], ["Ga", 0.6667, 0.1667, 0.4394], ["Ga", 0.8333, 0.5, 0.4394], ["Ga", 0.0, 0.8333, 0.4394], ["Ga", 1.0, 0.3333, 0.4394], ["N", 0.0, 0.5, 0.4255], ["N", 0.1667, 0.8333, 0.4255], ["N", 0.0, 0.0, 0.4255], ["N", 0.1667, 0.3333, 0.4255], ["N", 0.3333, 0.6667, 0.4255], ["N", 0.3333, 0.1667, 0.4255], ["N", 0.5, 0.5, 0.4255], ["N", 0.6667, 0.8333, 0.4255], ["N", 0.5, 0.0, 0.4255], ["N", 0.6667, 0.3333, 0.4255], ["N", 0.8333, 0.6667, 0.4255], ["N", 0.8333, 0.1667, 0.4255], ["Ga", 0.0, 0.5, 0.3831], ["Ga", 0.1667, 0.8333, 0.3831], ["Ga", 0.0, 0.0, 0.3831], ["Ga", 0.1667, 0.3333, 0.3831], ["Ga", 0.3333, 0.6667, 0.3831], ["Ga", 0.3333, 0.1667, 0.3831], ["Ga", 0.5, 0.5, 0.3831], ["Ga", 0.6667, 0.8333, 0.3831], ["Ga", 0.5, 0.0, 0.3831], ["Ga", 0.6667, 0.3333, 0.3831], ["Ga", 0.8333, 0.6667, 0.3831], ["Ga", 0.8333, 0.1667, 0.3831], ["N", 0.1667, 0.6667, 0.3692], ["N", 0.3333, 1.0, 0.3692], ["N", 0.1667, 0.1667, 0.3692], ["N", 0.3333, 0.5, 0.3692], ["N", 0.5, 0.8333, 0.3692], ["N", 0.5, 0.3333, 0.3692], ["N", 0.6667, 0.6667, 0.3692], ["N", 0.8333, 1.0, 0.3692], ["N", 0.6667, 0.1667, 0.3692], ["N", 0.8333, 0.5, 0.3692], ["N", 0.0, 0.8333, 0.3692], ["N", 1.0, 0.3333, 0.3692], ["H", 0.3333, 1.0, 0.3471], ["H", 0.1667, 0.1667, 0.3471], ["H", 0.3333, 0.5, 0.3471], ["H", 0.5, 0.8333, 0.3471], ["H", 0.6667, 0.6667, 0.3471], ["H", 0.6667, 0.1667, 0.3471], ["H", 0.8333, 0.5, 0.3471], ["H", 0.0, 0.8333, 0.3471], ["H", 1.0, 0.3333, 0.3471], ["Ga", 0.0044, 0.5039, 0.0023], ["Ga", 0.167, 0.8305, 0.0012], ["Ga", 0.9967, 0.9935, 0.0009], ["Ga", 0.1605, 0.3291, 0.9995], ["Ga", 0.3332, 0.6688, 0.9969], ["Ga", 0.3284, 0.1587, 0.9985], ["Ga", 0.4996, 0.4988, 0.0063], ["Ga", 0.6632, 0.8337, 0.9999], ["Ga", 0.508, 0.998, 0.9945], ["Ga", 0.6702, 0.3314, 0.9931], ["Ga", 0.8334, 0.6655, 0.0035], ["Ga", 0.8328, 0.1658, 0.0014], ["N", 0.1719, 0.6681, 0.015], ["N", 0.3397, 0.9993, 0.0122], ["N", 0.1657, 0.1654, 0.0136], ["N", 0.3303, 0.4973, 0.0127], ["N", 0.4979, 0.8313, 0.0133], ["N", 0.5, 0.3293, 0.0108], ["N", 0.6649, 0.6664, 0.0151], ["N", 0.8308, 0.9971, 0.0148], ["N", 0.6655, 0.1682, 0.0122], ["N", 0.8299, 0.4952, 0.0138], ["N", 0.0008, 0.8308, 0.0158], ["N", 0.0, 0.3345, 0.0146], ["Ga", 0.168, 0.6675, 0.0566], ["Ga", 0.3356, 0.9997, 0.055], ["Ga", 0.1666, 0.1666, 0.0559], ["Ga", 0.331, 0.5003, 0.0562], ["Ga", 0.4993, 0.8338, 0.0553], ["Ga", 0.5008, 0.3305, 0.0555], ["Ga", 0.6675, 0.6686, 0.0574], ["Ga", 0.8329, 0.9996, 0.0565], ["Ga", 0.6653, 0.1666, 0.0548], ["Ga", 0.832, 0.4979, 0.056], ["Ga", 0.0009, 0.8337, 0.0571], ["Ga", 0.9997, 0.3332, 0.0566], ["N", 0.0, 0.5, 0.0702], ["N", 0.1667, 0.8333, 0.0702], ["N", 0.0, 0.0, 0.0702], ["N", 0.1667, 0.3333, 0.0702], ["N", 0.3333, 0.6667, 0.0702], ["N", 0.3333, 0.1667, 0.0702], ["N", 0.5, 0.5, 0.0702], ["N", 0.6667, 0.8333, 0.0702], ["N", 0.5, 0.0, 0.0702], ["N", 0.6667, 0.3333, 0.0702], ["N", 0.8333, 0.6667, 0.0702], ["N", 0.8333, 0.1667, 0.0702], ["Ga", 0.0, 0.5, 0.1126], ["Ga", 0.1667, 0.8333, 0.1126], ["Ga", 0.0, 0.0, 0.1126], ["Ga", 0.1667, 0.3333, 0.1126], ["Ga", 0.3333, 0.6667, 0.1126], ["Ga", 0.3333, 0.1667, 0.1126], ["Ga", 0.5, 0.5, 0.1126], ["Ga", 0.6667, 0.8333, 0.1126], ["Ga", 0.5, 0.0, 0.1126], ["Ga", 0.6667, 0.3333, 0.1126], ["Ga", 0.8333, 0.6667, 0.1126], ["Ga", 0.8333, 0.1667, 0.1126], ["N", 0.1667, 0.6667, 0.1265], ["N", 0.3333, 1.0, 0.1265], ["N", 0.1667, 0.1667, 0.1265], ["N", 0.3333, 0.5, 0.1265], ["N", 0.5, 0.8333, 0.1265], ["N", 0.5, 0.3333, 0.1265], ["N", 0.6667, 0.6667, 0.1265], ["N", 0.8333, 1.0, 0.1265], ["N", 0.6667, 0.1667, 0.1265], ["N", 0.8333, 0.5, 0.1265], ["N", 0.0, 0.8333, 0.1265], ["N", 1.0, 0.3333, 0.1265], ["Ga", 0.1667, 0.6667, 0.1689], ["Ga", 0.3333, 1.0, 0.1689], ["Ga", 0.1667, 0.1667, 0.1689], ["Ga", 0.3333, 0.5, 0.1689], ["Ga", 0.5, 0.8333, 0.1689], ["Ga", 0.5, 0.3333, 0.1689], ["Ga", 0.6667, 0.6667, 0.1689], ["Ga", 0.8333, 1.0, 0.1689], ["Ga", 0.6667, 0.1667, 0.1689], ["Ga", 0.8333, 0.5, 0.1689], ["Ga", 0.0, 0.8333, 0.1689], ["Ga", 1.0, 0.3333, 0.1689], ["N", 0.0, 0.5, 0.1828], ["N", 0.1667, 0.8333, 0.1828], ["N", 0.0, 0.0, 0.1828], ["N", 0.1667, 0.3333, 0.1828], ["N", 0.3333, 0.6667, 0.1828], ["N", 0.3333, 0.1667, 0.1828], ["N", 0.5, 0.5, 0.1828], ["N", 0.6667, 0.8333, 0.1828], ["N", 0.5, 0.0, 0.1828], ["N", 0.6667, 0.3333, 0.1828], ["N", 0.8333, 0.6667, 0.1828], ["N", 0.8333, 0.1667, 0.1828], ["Ga", 0.0, 0.5, 0.2253], ["Ga", 0.1667, 0.8333, 0.2253], ["Ga", 0.0, 0.0, 0.2253], ["Ga", 0.1667, 0.3333, 0.2253], ["Ga", 0.3333, 0.6667, 0.2253], ["Ga", 0.3333, 0.1667, 0.2253], ["Ga", 0.5, 0.5, 0.2253], ["Ga", 0.6667, 0.8333, 0.2253], ["Ga", 0.5, 0.0, 0.2253], ["Ga", 0.6667, 0.3333, 0.2253], ["Ga", 0.8333, 0.6667, 0.2253], ["Ga", 0.8333, 0.1667, 0.2253], ["N", 0.1667, 0.6667, 0.2391], ["N", 0.3333, 1.0, 0.2391], ["N", 0.1667, 0.1667, 0.2391], ["N", 0.3333, 0.5, 0.2391], ["N", 0.5, 0.8333, 0.2391], ["N", 0.5, 0.3333, 0.2391], ["N", 0.6667, 0.6667, 0.2391], ["N", 0.8333, 1.0, 0.2391], ["N", 0.6667, 0.1667, 0.2391], ["N", 0.8333, 0.5, 0.2391], ["N", 0.0, 0.8333, 0.2391], ["N", 1.0, 0.3333, 0.2391], ["H", 0.3333, 1.0, 0.2612], ["H", 0.1667, 0.1667, 0.2612], ["H", 0.3333, 0.5, 0.2612], ["H", 0.5, 0.8333, 0.2612], ["H", 0.6667, 0.6667, 0.2612], ["H", 0.6667, 0.1667, 0.2612], ["H", 0.8333, 0.5, 0.2612], ["H", 0.0, 0.8333, 0.2612], ["H", 1.0, 0.3333, 0.2612], ["Al", 0.1413, 0.9708, 0.9416], ["Al", 0.3324, 0.507, 0.6602], ["O", 0.2645, 0.5343, 0.8446], ["O", 0.0077, 0.1257, 0.7628], ["O", 0.5613, 0.2262, 0.7426], ["Ti", 0.0437, 0.1519, 0.8851], ["Al", 0.2944, 0.5992, 0.809], ["Al", 0.8627, 0.6862, 0.8952], ["O", 0.9657, 0.4466, 0.8483], ["Al", 0.9955, 0.1412, 0.9442], ["Al", 0.2379, 0.8457, 0.8809], ["N", 0.681, 0.61, 0.7704], ["Al", 0.049, 0.8427, 0.786], ["Al", 0.3356, 0.3423, 0.7087], ["N", 0.2511, 0.1268, 0.7577], ["O", 0.174, 0.8043, 0.7638], ["N", 0.6853, 0.5212, 0.8946], ["O", 0.8761, 0.1676, 0.6475], ["O", 0.9957, 0.6818, 0.7029], ["Ti", 0.2761, 0.3527, 0.8458], ["N", 0.8371, 0.2231, 0.793], ["O", 0.1168, 0.9421, 0.7027], ["Al", 0.7284, 0.2696, 0.7685], ["Al", 0.0378, 0.1821, 0.6705], ["Al", 0.9265, 0.7883, 0.7147], ["O", 0.6588, 0.1887, 0.6927], ["O", 0.7164, 0.1302, 0.7448], ["N", 0.508, 0.5298, 0.652], ["Al", 0.3118, 0.2465, 0.9297], ["N", 0.5264, 0.0075, 0.6475], ["Ti", 0.4317, 0.2026, 0.7825], ["Al", 0.9684, 0.6126, 0.8409], ["N", 0.1056, 0.2623, 0.8175], ["Ti", 0.9865, 0.339, 0.816], ["Ti", 0.2477, 0.8732, 0.7194], ["N", 0.1159, 0.977, 0.8166], ["O", 0.8194, 0.6635, 0.9632], ["O", 0.3775, 0.8397, 0.9019], ["O", 0.1702, 0.5698, 0.7407], ["Al", 0.4442, 0.952, 0.828], ["O", 0.2954, 0.1326, 0.9586], ["Al", 0.5847, 0.3698, 0.7219], ["N", 0.5604, 0.9901, 0.9551], ["O", 0.6961, 0.7524, 0.8631], ["N", 0.7586, 0.7683, 0.7024], ["N", 0.5951, 0.9232, 0.6984], ["Al", 0.3176, 0.6253, 0.7205], ["Al", 0.8835, 0.5702, 0.6762], ["O", 0.8538, 0.8284, 0.806], ["O", 0.0122, 0.5455, 0.9635], ["Ti", 0.4851, 0.1374, 0.6654], ["O", 0.8557, 0.1606, 0.9622], ["Al", 0.6325, 0.3373, 0.9142], ["O", 0.8531, 0.4583, 0.7616], ["Ti", 0.1524, 0.1546, 0.7958], ["O", 0.5142, 0.6606, 0.9133], ["Al", 0.7987, 0.8024, 0.771], ["O", 0.9793, 0.6654, 0.8008], ["O", 0.6633, 0.8073, 0.9601], ["Ti", 0.647, 0.5716, 0.8561], ["O", 0.159, 0.8797, 0.9104], ["O", 0.4618, 0.2989, 0.9105], ["O", 0.0104, 0.5449, 0.6534], ["O", 0.7229, 0.468, 0.6969], ["O", 0.4134, 0.915, 0.7422], ["Al", 0.6059, 0.4419, 0.6653], ["O", 0.4856, 0.6826, 0.7361], ["O", 0.3659, 0.7884, 0.8067], ["O", 0.1667, 0.2033, 0.7016], ["O", 0.7643, 0.5301, 0.8315], ["Al", 0.1316, 0.5144, 0.8703], ["O", 0.9189, 0.9958, 0.8615], ["N", 0.3582, 0.9942, 0.8583], ["O", 0.2692, 0.7392, 0.6984], ["Al", 0.1805, 0.6907, 0.6635], ["O", 0.34, 0.4169, 0.9263], ["Ti", 0.5261, 0.0049, 0.8831], ["O", 0.9421, 0.7464, 0.8599], ["Ti", 0.7612, 0.5249, 0.7908], ["O", 0.0344, 0.0305, 0.6511], ["Al", 0.3484, 0.8828, 0.7773], ["O", 0.6411, 0.9391, 0.904], ["Al", 0.8199, 0.8155, 0.9488], ["Al", 0.8307, 0.0951, 0.7656], ["Al", 0.4993, 0.5617, 0.7618], ["Al", 0.2776, 0.0877, 0.8397], ["O", 0.1394, 0.1279, 0.9192], ["Al", 0.9434, 0.8845, 0.838], ["Al", 0.1641, 0.9904, 0.6649], ["O", 0.6303, 0.3348, 0.7907], ["O", 0.5891, 0.9846, 0.849], ["Ti", 0.0981, 0.0693, 0.7361], ["N", 0.4297, 0.0473, 0.7967], ["O", 0.8384, 0.8188, 0.9113], ["O", 0.6212, 0.312, 0.6456], ["O", 0.6514, 0.8276, 0.6471], ["N", 0.7034, 0.3563, 0.9521], ["N", 0.7886, 0.6232, 0.6506], ["N", 0.3261, 0.6578, 0.9561], ["Al", 0.6936, 0.7098, 0.6657], ["O", 0.1551, 0.8343, 0.9617], ["O", 0.4565, 0.4118, 0.7389], ["Al", 0.7731, 0.9048, 0.887], ["O", 0.6367, 0.1808, 0.9023], ["Ti", 0.0525, 0.576, 0.7673], ["O", 0.3137, 0.4893, 0.6985], ["O", 0.7331, 0.9074, 0.757], ["N", 0.1081, 0.5109, 0.796], ["O", 0.1401, 0.6865, 0.8618], ["Al", 0.4914, 0.4889, 0.9022], ["Al", 0.855, 0.5307, 0.9487], ["N", 0.3352, 0.6752, 0.6499], ["N", 0.9682, 0.8612, 0.7516], ["Ti", 0.7136, 0.1023, 0.9329], ["Ti", 0.4898, 0.7843, 0.9326], ["O", 0.1591, 0.5436, 0.9098], ["N", 0.3265, 0.1224, 0.6483], ["O", 0.2183, 0.1727, 0.8645], ["O", 0.4674, 0.3165, 0.6912], ["N", 0.9841, 0.975, 0.9603], ["O", 0.1753, 0.3433, 0.6497], ["O", 0.1614, 0.8331, 0.6498], ["O", 0.9053, 0.1291, 0.6984], ["O", 0.3854, 0.0233, 0.7001], ["Ti", 0.7466, 0.0948, 0.6804], ["Al", 0.652, 0.8271, 0.7223], ["Ti", 0.1238, 0.6854, 0.9326], ["Al", 0.5593, 0.066, 0.7229], ["N", 0.3422, 0.2447, 0.8129], ["Al", 0.2329, 0.4847, 0.9371], ["O", 0.1305, 0.32, 0.9589], ["O", 0.3913, 0.5446, 0.7898], ["N", 0.4565, 0.4628, 0.8616], ["Al", 0.5062, 0.8451, 0.6628], ["N", 0.9555, 0.6203, 0.9165], ["N", 0.8948, 0.1087, 0.91], ["O", 0.1202, 0.3357, 0.8752]]}, "definitions": "The barrier for holes is the channel's valence edge less the insulator's, and that for electrons is the insulator's conduction edge less the channel's. By our own rule, the glass's valence edge passes over one filled level for every 20 anions, which in oxides usually puts it 0.2 to 0.7 eV under the highest, and with nitrogen can put it further. Its conduction edge passes over up to as many empty levels that are spread over fewer than ten atoms.", "run_times": ["r²SCAN and HSE06 on the channel's crystal (4 atoms): 11 s on 16 vCPUs (Intel Xeon).", "melt, quench and vibrations of the glass with PET-MAD, 6 runs (122 atoms): 1,726 to 3,180 s each on 4 vCPUs (AMD EPYC).", "r²SCAN relaxation of the glass in the DFT code, 6 runs (122 atoms): 132 to 579 s each on 16 vCPUs (AMD EPYC, Intel Xeon).", "levels of the glass in the DFT code, once with HSE06 and twice with dielectric-dependent PBE0, 6 runs (122 atoms): 209 to 655 s each on 16 vCPUs (AMD EPYC, Intel Xeon).", "melt and quench of the insulator on the channel with PET-MAD, 10 runs (305 atoms): 1,195 to 13,867 s each on 16 vCPUs (AMD EPYC, Intel Xeon).", "r²SCAN relaxation of the stack in the DFT code, 10 runs (395 atoms): 395 to 746 s each on 16 vCPUs (AMD EPYC, Intel Xeon)."]}